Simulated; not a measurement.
{"formula": "CuGaS2", "space_group": "I-42d", "property": "the elastic constants, and the bulk, shear and Young's moduli", "method": {"name": "small strains, starting from the crystal as relaxed in BEEF-vdW", "program": "VASP 6.6.1", "run_in": "BEEF-vdW", "as_run": ["VASP strained the relaxed crystal, in BEEF-vdW."], "in_general": "The cell is strained slightly along each independent direction, its atoms are relaxed, and the elastic constants are read from the stresses, in the ground state's own method and magnetic order. The moduli are Hill's means for a dense polycrystal at 0 K. They say how a perfect crystal gives at first, and nothing of when it yields or breaks. Our DFT code, VASP or ABINIT gives the forces and stresses, and our own scripts fit the constants to them. Outside our DFT code they also relax the atoms, and they correct VASP's stress for its cutoff."}, "notes": ["VASP strained the relaxed crystal, in BEEF-vdW."], "values": {"bulk_modulus_in_GPa": 69, "shear_modulus_in_GPa": 34, "Young's_modulus_in_GPa": 88}, "structure": {"cell": {"a": 5.417, "c": 10.685}, "sites": [["Cu", "4a", 0, 0, 0], ["Ga", "4b", 0, 0, 0.5], ["S", "8d", 0.2514, 0.25, 0.125]], "relaxed_in": "BEEF-vdW", "starting_structure": "a measured one from the Crystallography Open Database"}, "notes_on_the_results": {"notes": ["Elastic constants in GPa (atoms relaxed under strains of about 1%, x along a and y in the plane of a and b): C₁₁ = 96.5, C₁₂ = 53.9, C₁₃ = 54.9, C₃₃ = 98.2, C₄₄ = 46.9, C₆₆ = 48.5.", "A polycrystal, by Hill's mean: bulk modulus 68.7 GPa, shear modulus 34.4 GPa, Young's modulus 88.4 GPa, Poisson's ratio 0.29."]}, "run_times": {"this_calculation": ["The learned potential PET-OMat, finite-difference Hessian to precondition DFT's relaxation, 4 runs (8 atoms): 8 to 9 s each on 4 vCPUs (AMD EPYC), summing to 33 s.", "VASP, BEEF-vdW relaxation in a fixed cell for the elastic constants, 4 runs (8 atoms, 392 k-points): from 3.3 min to 16 min (both of those: 2 steps) on 16 vCPUs (AMD EPYC), summing to 32 min.", "Together these used 8.5 vCPU-hours."]}}